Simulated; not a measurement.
{"formula": "AcSF", "space_group": "P4/nmm", "property": "point defect", "of": {"defect": "interstitial H"}, "method": {"name": "DD-RSH-CAM supercell at one k-point, with the atoms held where r²SCAN left them after a search in PBEsol, and corrected for its size", "program": "VASP 6.6.1, with our DFT code for the band gap and the permittivities, and pydefect 0.10.1 for the correction", "known_error": "Hydrogen's levels were 0.13 eV from measured ones on average in eight semiconductors."}, "notes": ["Charges from +1 to −1 were calculated, in a supercell of 48 atoms whose images lie 11.0 Å apart. There, at one mean-value k-point, away from Γ, VASP relaxed ten defect structures with PBEsol, and then, with r²SCAN, the best at each charge that the defect held. A relaxation stops, often at its first step in the second functional, once it is predicted to gain under 4 meV more in the first or 8 meV in the second, and that gain is counted. One that runs out of steps may have up to 50 meV left. The size correction (after Kumagai and Oba) uses a static permittivity of 15.4 to 15.9 by axis.", "Only its likeliest places were calculated, so a lower one may have been missed. Only the nearest neighbours are listed, so longer bonds may be left out.", "In our tests on seven alkali halides, DD-RSH-CAM's gap was within 0.45 eV of the measured one in five, and 0.8 and 1.3 eV too wide in the two fluorides. So this gap may be too wide, and levels may lie nearer one edge or both than is given.", "The remaining notes are on the crystal's structure and ground state.", "The gap in r²SCAN is typically 20 to 30% too narrow, by our tests."], "values": {"host_band_gap_eV": 3.58, "stable_charges": [1, -1], "transition_levels": [{"charges": "+1/-1", "above_valence_band_eV": 3.07, "below_conduction_band_eV": 0.51}]}, "structure": {"origin_choice": 2, "cell": {"a": 4.218, "c": 7.1}, "sites": [["Ac", "2c", 0.25, 0.25, 0.2299], ["S", "2c", 0.25, 0.25, 0.6566], ["F", "2a", 0.75, 0.25, 0]], "relaxed_in": "r²SCAN", "starting_structure": "a guess, made by putting other elements into another crystal's structure, and relaxing or resizing it with learned potentials"}, "ground_state": {"method": "r²SCAN", "program": "our DFT code", "energy_above_hull_meV_per_atom": 0, "magnetic_order": "none"}, "notes_on_the_results": {"notes": ["VASP then ran DD-RSH-CAM on three of the defect's structures and on the perfect cell, with the atoms held. Those are the states that were stable in r²SCAN or might become so, and the hybrid hasn't tested any other charge. The valence-band top is the perfect cell's highest level, moved by r²SCAN's step from its k-point to the true top, and the gap of 3.6 eV is DD-RSH-CAM's by our DFT code. These values leave out spin–orbit coupling, which narrows the ground state's gap by 0.07 eV. DD-RSH-CAM's share of exact exchange falls from 100% at short range to 22% at long range, which is the inverse of the crystal's electronic permittivity, and is half way between at 0.4 Å.", "As the Fermi level rises through the gap, the defect's charge goes from +1 to −1. (+1/−1) lies 3.07 eV above the valence-band top and 0.51 eV below the conduction-band bottom. It takes more than one electron at once (negative U), and there the charge 0 lies 0.48 eV higher by a hydrogen-like estimate.", "Counting from the valence-band top, the study from r²SCAN's energies, in HSE06's gap of 2.9 eV, has (+1/−1) at 2.61 eV. That puts (+1/−1) 0.31 eV below HSE06's conduction-band bottom.", "At a charge of +1, it has 1 S at 1.39 Å. At a charge of −1, it has 2 Ac at 2.29 to 2.32 Å and 2 S at 2.48 Å."]}, "run_times": {"this_property": ["Our DFT code, r²SCAN DFPT permittivity and Born charges with their ground state (6 atoms, 128 k-points, 128-point k-mesh for the field's response in a reduced basis, 864-point k-mesh for the sum of the electric susceptibility): 3.6 min on 4 vCPUs (Intel Xeon).", "Our DFT code, RPA@r²SCAN dielectric matrix at one q-point with its ground state (6 atoms, 4 k-points, 1,134 empty bands, 150 eV screening cutoff): 17 s on 16 vCPUs (Intel Xeon).", "Our DFT code, DD-RSH-CAM single point (6 atoms, 64 k-points): 13 s on 16 vCPUs (AMD EPYC).", "Our DFT code, DD-RSH-CAM's screened stand-in single point with band energies (6 atoms, 64 k-points, bands at 1 k-point): 58 s on 16 vCPUs (Intel Xeon).", "Our DFT code, r²SCAN single point (6 atoms, 64 k-points): 4 s on 4 vCPUs (Intel Xeon).", "Our DFT code, HSE06 single point with band energies (6 atoms, 64 k-points, bands at 1 k-point): 24 s on 16 vCPUs (AMD EPYC).", "Our DFT code, r²SCAN single point with band energies (6 atoms, 144 k-points, bands at 4 k-points): 7 s on 4 vCPUs (Intel Xeon).", "Our DFT code, r²SCAN DFPT Γ-point phonons, permittivity and Born charges with their ground state (6 atoms, 128 k-points, 128-point k-mesh for the field's response in a reduced basis, 864-point k-mesh for the sum of the electric susceptibility): 65 s on 16 vCPUs (Intel Xeon).", "pydefect, finite-size charge corrections, 12 runs: 2 to 3 s each on 4 vCPUs, summing to 27 s.", "Its runs, timed or not, include those on the perfect crystal, and the semilocal search for the defect's structures."]}}